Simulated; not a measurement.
{"formula": "V2Ru5As", "space_group": "Pbam", "property": "optical response and colour of a metal", "method": {"name": "r²SCAN", "program": "dft", "known_error": "In our tests on 21 metals, its reflectance near 633 nm missed the measured one by 4 percentage points in the median, but by 19 to 28 in copper, TiN and AuAl₂, and in an earlier test by 38 in VN."}, "notes": ["The spectrum is that of independent particles, without local fields or spin–orbit coupling. The free electrons' damping isn't calculated, but taken as 0.1 eV. The transitions between bands are smeared by 0.1 eV, and their lifetimes, which would smooth peaks and dips, are left out.", "A reflectance is a flat surface's at normal incidence, and the colour is that of its mirror reflection in daylight. They and ε are means over polarisations. The film is free-standing and has that mean ε, and the sunlight is AM1.5G. The sphere is far smaller than the wavelength, and a value for a range is a mean over photon energy.", "The lowest plasmon is taken as the first energy at which ε₁ rises through zero with an ε₂ under 2, or under 5 if that zero is sharp. The strongest peak of energy loss can lie far higher. Over 8 eV ε₁ often grazes zero, so the plasmon can be many eV wide, and another zero could have counted. Its energy hasn't been tested against measurement."], "structure": {"cell": {"a": 5.276, "b": 10.19, "c": 4.002}, "sites": [["V", "4g", 0.1481, 0.1444, 0], ["Ru", "2b", 0, 0, 0.5], ["Ru", "4g", 0.178, 0.3916, 0], ["Ru", "4h", 0.1046, 0.7416, 0.5], ["As", "2d", 0, 0.5, 0.5]], "relaxed_in": "r²SCAN", "starting_structure": "a guess, made by putting other elements into another crystal's structure, and relaxing or resizing it with learned potentials"}, "values": {"unscreened_plasma_energy_of_free_electrons_eV": 2.56, "least_unscreened_plasma_energy_over_polarisations_eV": 2.15, "polarisation_of_plasmon_and_onset": "along a", "lowest_plasmon_eV": 18.52, "interband_onset_eV": null, "reflectance_percent": {"450 nm": 66, "550 nm": 65, "633 nm": 65, "650 nm": 65}, "permittivity_at_633_nm": {"ε1": 15, "ε2": 52}, "interband_ε2": {"0.5 eV": 44, "0.75 eV": 45, "1 eV": 43, "1.25 eV": 45, "1.5 eV": 53, "2 eV": 51, "3 eV": 33, "5 eV": 11}, "colour_CIELAB": {"L*": 85, "a*": 0, "b*": -1, "C*": 1}, "sunlight_absorbed_by_an_opaque_piece_percent": 36, "daylight_through_a_10_nm_film_percent": 7, "width_of_hyperbolic_range_eV": 0.0, "absorption_of_a_small_sphere_in_water_um2_per_um3": {"400 to 700 nm": 6.0, "700 to 1350 nm": 1.9}, "mean_interband_ε2_from_800_to_2500_nm": 46}, "ground_state": {"method": "r²SCAN", "program": "dft", "energy_above_hull_meV_per_atom": 0, "magnetic_order": "none"}, "notes_on_the_results": {"notes": ["The free electrons' plasma energy is 2.56 eV (2.8 along a, 2.1 along b and 2.7 along c). The plasmon is given for light polarised along a, where the crystal conducts best. That polarisation's ε₁ first rises through zero at 0.27 eV, but with an ε₂ of 67 that is too damped to count as a plasmon. The lowest zero that is sharp, or has little loss, is the plasmon at 18.52 eV.", "Up to 8 eV, the mean ε₂ of the transitions between bands has a local peak of 53 at 1.6 eV. For light polarised along a, the ε₂ of the transitions between bands is already over 1 at 0.3 eV, the lowest energy that is looked at, so no onset is given. A clear window, in which it stays under 1 just above the plasmon, is looked for only where the plasmon lies under 5 eV.", "At 633 nm, depending on the polarisation, it reflects 62% along a, 66% along b and 67% along c, a contrast of 5 points.", "The absorption of a small sphere of it in water has no strong, clear peak between 0.5 and 5 eV, but rises to 40 μm² per μm³ by 5 eV. The sphere's plasmon needs ε₁ near −3.5 and a small ε₂.", "From 2.34 eV to 2.61 eV, ε₁ is negative for one polarisation and positive for another. But to count as hyperbolic it has to be larger in size than ε₂ in both, and no such range is 0.05 eV wide. Within that stretch it comes nearest at 2.48 eV, where ε is 3.3 + 48i along a, 3.1 + 45i along b and −2.9 + 42i along c."]}, "run_times": {"this_property": ["r²SCAN single point with independent-particle optics (16 atoms, 288 k-points, 144-point k-mesh for the optics, 260 bands, k·p interpolation between the k-points): 5.7 min on 4 vCPUs (AMD EPYC)."]}}